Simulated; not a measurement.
{"formula": "CuScO2", "space_group": "R-3m", "property": "band gap under pressure", "method": {"name": "r²SCAN, from cells of slightly less and more volume with the shape and atoms relaxed, at 0 K", "program": "dft", "known_error": "In our tests of r²SCAN on nine mostly stiff crystals without moments, the gap's dE/d ln V was on average 1.0 eV from the measured one and its dE/dP 7 meV per GPa, though a soft crystal's error per GPa can be many times that."}, "notes": ["The remaining notes are on the crystal's structure and ground state.", "r²SCAN binds monovalent Cu in oxides too weakly against divalent Cu and the metal, by about 0.1 eV for each Cu atom in our test against measurement. So it makes Cu₂O unstable against CuO and Cu, though the real one is stable.", "r²SCAN puts Cu's and Ag's filled d levels too high, so such a compound's gap is typically 0.8 to 1.5 eV too narrow, and can close."], "caution": "Some of these results are doubtful; see the notes after them.", "structure": {"cell": {"a": 3.216, "c": 17.031}, "sites": [["Cu", "3a", 0, 0, 0], ["Sc", "3b", 0, 0, 0.5], ["O", "6c", 0, 0, 0.107]], "relaxed_in": "r²SCAN", "starting_structure": "a measured one from the Crystallography Open Database"}, "values": {"gap_slope_with_pressure_meV_per_GPa": -3.9, "gap_slope_with_log_volume_eV": 0.56, "least_direct_gap_slope_with_log_volume_eV": 0.56, "hydrostatic_bulk_modulus_GPa": 143}, "ground_state": {"method": "r²SCAN", "program": "dft", "energy_above_hull_meV_per_atom": 12, "band_gap_eV": 2.47, "magnetic_order": "none"}, "notes_on_the_results": {"notes": ["With 2% less and more volume (steps of 0.02 in ln V), and the shape and atoms relaxed, the pressure changes by +2.97 and −2.75 GPa, which is a bulk modulus of 143 GPa. Each 1% of volume changes a by 0.44% and c by 0.13%.", "The r²SCAN gap changes by −13 meV when squeezed and by +9 meV when stretched, so dE/d ln V is 0.56 eV and dE/dP is −3.9 meV per GPa.", "The gap stays direct, so the least direct gap has nearly the same slope.", "A slope of under 1 eV in the volume is within the method's error, so even its sign is unsure."]}, "run_times": {"this_property": ["r²SCAN relaxation in a fixed cell, 5 runs (4 atoms, 864 k-points): from 7 s (1 step) to 16 s (3 steps) on 4 vCPUs (Intel Xeon), summing to 56 s.", "r²SCAN single point with band energies, 3 runs (4 atoms, 196 k-points): from 3 s (bands at 48 k-points) to 3 s (bands at 59 k-points) on 4 vCPUs (Intel Xeon), summing to 9 s.", "Together these used 4.3 vCPU-minutes."]}}